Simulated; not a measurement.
{"formula": "RbBe2(BO3)F2", "space_group": "R-3c", "property": "infrared spectrum", "method": {"name": "r²SCAN, from the harmonic vibrations at Γ and the Born charges", "program": "dft", "known_error": "In our tests of r²SCAN on 200 measured infrared and Raman lines of 41 crystals, half of the frequencies were within 1.6% and nine in ten within 7%, soft ones worst, but no intensity was compared with a measurement."}, "notes": ["By symmetry, the optical modes are 3A1g + 8Eg, seen in Raman spectra alone; 5A2u + 9Eu, seen in infrared spectra alone; and 4A1u + 5A2g, seen in neither.", "Only a few kinds of bond are examined in naming a mode's motion, so it may also stretch others.", "The lines are at their harmonic, transverse frequencies. Stability away from Γ wasn't calculated. Intensities are areas, averaged over directions and for a mole of the formula as it's written. A relative one has the largest as 100, and is null where symmetry forbids the line. Brackets give the direction of the field that is absorbed. Only the main shares of the kinetic energy are given.", "The remaining notes are on the crystal's structure and ground state.", "The gap in r²SCAN is typically 20 to 30% too narrow, by our tests."], "caution": "Some of these results are doubtful; see the notes after them.", "values": {"infrared_active_lines": 14, "strongest_line_cm-1": 1306, "its_intensity_km_per_mol": 2035, "total_intensity_km_per_mol": 5538, "highest_polar_longitudinal_frequency_cm-1": 1398, "lines": [{"frequency_cm-1": 55, "symmetry": "Eu (⊥ c)", "relative_intensity": 0, "raman_active": false, "kinetic_energy": "Rb 70%"}, {"frequency_cm-1": 58, "symmetry": "Eg", "relative_intensity": null, "raman_active": true, "kinetic_energy": "O 62%, Be 17%"}, {"frequency_cm-1": 75, "symmetry": "A2g", "relative_intensity": null, "raman_active": false, "kinetic_energy": "O 45%, F 29%, Be 16%"}, {"frequency_cm-1": 81, "symmetry": "Eu (⊥ c)", "relative_intensity": 0, "raman_active": false, "kinetic_energy": "Rb 58%, O 30%"}, {"frequency_cm-1": 90, "symmetry": "A2u (∥ c)", "relative_intensity": 2, "raman_active": false, "kinetic_energy": "Rb 57%, O 22%"}, {"frequency_cm-1": 91, "symmetry": "A1u", "relative_intensity": null, "raman_active": false, "kinetic_energy": "Rb 99%"}, {"frequency_cm-1": 132, "symmetry": "Eg", "relative_intensity": null, "raman_active": true, "kinetic_energy": "F 73%, O 26%"}, {"frequency_cm-1": 137, "symmetry": "Eu (⊥ c)", "relative_intensity": 3, "raman_active": false, "kinetic_energy": "F 55%, Rb 25%, O 19%"}, {"frequency_cm-1": 214, "symmetry": "Eu (⊥ c)", "relative_intensity": 2, "raman_active": false, "kinetic_energy": "F 88%"}, {"frequency_cm-1": 219, "symmetry": "Eg", "relative_intensity": null, "raman_active": true, "kinetic_energy": "F 92%"}, {"frequency_cm-1": 347, "symmetry": "A1g", "relative_intensity": null, "raman_active": true, "kinetic_energy": "F 79%, Be 21%"}, {"frequency_cm-1": 350, "symmetry": "A1u", "relative_intensity": null, "raman_active": false, "kinetic_energy": "F 78%, Be 21%"}, {"frequency_cm-1": 353, "symmetry": "Eu (⊥ c)", "relative_intensity": 5, "raman_active": false, "kinetic_energy": "O 70%, F 24%"}, {"frequency_cm-1": 354, "symmetry": "Eg", "relative_intensity": null, "raman_active": true, "kinetic_energy": "O 69%, F 25%"}, {"frequency_cm-1": 404, "symmetry": "A2g", "relative_intensity": null, "raman_active": false, "kinetic_energy": "O 44%, F 40%"}, {"frequency_cm-1": 404, "symmetry": "A2u (∥ c)", "relative_intensity": 0, "raman_active": false, "kinetic_energy": "O 43%, F 40%"}, {"frequency_cm-1": 593, "symmetry": "A2u (∥ c)", "relative_intensity": 0, "raman_active": false, "kinetic_energy": "O 70%, B 21%"}, {"frequency_cm-1": 594, "symmetry": "A2g", "relative_intensity": null, "raman_active": false, "kinetic_energy": "O 71%, B 21%"}, {"frequency_cm-1": 656, "symmetry": "Eu (⊥ c)", "relative_intensity": 3, "raman_active": false, "kinetic_energy": "Be 71%, O 22%"}, {"frequency_cm-1": 656, "symmetry": "Eg", "relative_intensity": null, "raman_active": true, "kinetic_energy": "Be 71%, O 22%"}, {"frequency_cm-1": 726, "symmetry": "A2g", "relative_intensity": null, "raman_active": false, "kinetic_energy": "B 52%, O 27%"}, {"frequency_cm-1": 726, "symmetry": "A2u (∥ c)", "relative_intensity": 0, "raman_active": false, "kinetic_energy": "B 51%, O 25%"}, {"frequency_cm-1": 745, "symmetry": "Eg", "relative_intensity": null, "raman_active": true, "kinetic_energy": "Be 82%, O 17%"}, {"frequency_cm-1": 745, "symmetry": "Eu (⊥ c)", "relative_intensity": 100, "raman_active": false, "kinetic_energy": "Be 82%, O 17%"}, {"frequency_cm-1": 792, "symmetry": "Eu (⊥ c)", "relative_intensity": 14, "raman_active": false, "kinetic_energy": "O 73%, Be 23%"}, {"frequency_cm-1": 792, "symmetry": "Eg", "relative_intensity": null, "raman_active": true, "kinetic_energy": "O 73%, Be 23%"}, {"frequency_cm-1": 860, "symmetry": "A2u (∥ c)", "relative_intensity": 43, "raman_active": false, "kinetic_energy": "Be 69%, O 16%"}, {"frequency_cm-1": 883, "symmetry": "A1g", "relative_intensity": null, "raman_active": true, "kinetic_energy": "Be 74%, F 21%"}, {"frequency_cm-1": 883, "symmetry": "A1u", "relative_intensity": null, "raman_active": false, "kinetic_energy": "Be 73%, F 21%"}, {"frequency_cm-1": 967, "symmetry": "A2g", "relative_intensity": null, "raman_active": false, "kinetic_energy": "Be 69%"}, {"frequency_cm-1": 990, "symmetry": "A1g", "relative_intensity": null, "raman_active": true, "kinetic_energy": "O 94%"}, {"frequency_cm-1": 990, "symmetry": "A1u", "relative_intensity": null, "raman_active": false, "kinetic_energy": "O 94%"}, {"frequency_cm-1": 1306, "symmetry": "Eu (⊥ c)", "relative_intensity": 100, "raman_active": false, "kinetic_energy": "B 74%, O 25%", "motion": "stretches B–O"}, {"frequency_cm-1": 1306, "symmetry": "Eg", "relative_intensity": null, "raman_active": true, "kinetic_energy": "B 74%, O 25%", "motion": "stretches B–O"}]}, "structure": {"cell": {"a": 4.442, "c": 39.535}, "sites": [["Rb", "6b", 0, 0, 0], ["Be", "12c", 0, 0, 0.0976], ["B", "6a", 0, 0, 0.25], ["O", "18e", 0.3087, 0, 0.25], ["F", "12c", 0, 0, 0.1362]], "relaxed_in": "r²SCAN", "starting_structure": "a calculated one from the Open Quantum Materials Database"}, "ground_state": {"method": "r²SCAN", "program": "dft", "energy_above_hull_meV_per_atom": 0, "magnetic_order": "none"}, "notes_on_the_results": {"notes": ["The second strongest line, at 745 cm⁻¹, is 100% as strong as the strongest, so a small error could make them change places.", "The Born charges, as means over directions and each element's atoms, are 1.23 for Rb, 1.81 for Be, 2.02 for B, −1.59 for O and −1.05 for F. A line's dipole needn't follow from the mean Born charges, since their principal values run from 0.62 to 2.72 for B and from −2.33 to −0.78 for O."]}, "run_times": {"this_property": ["r²SCAN DFPT Γ-point phonons, permittivity and Born charges with their ground state (18 atoms, 49 k-points, further k-points of its own for the field's response): 20 s on 16 vCPUs (Intel Xeon)."]}}